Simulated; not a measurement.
{"formula": "RbTl2Br3", "space_group": "Immm", "property": "electric field gradients and quadrupole couplings", "method": {"name": "r²SCAN+rVV10", "program": "dft", "known_error": "In our tests on 74 crystals, 83 quadrupole couplings of various elements lay typically 10% from the measured ones, and within 25% four times in five, though small ones can be far off."}, "notes": ["The gradients are for atoms at rest. Vzz is the tensor's principal value of largest size. A coupling is the size of eQVzz/h, for the isotope's tabulated quadrupole moment Q (Stone, IAEA, INDC(NDS)-0833, 2021). A site's number counts its element's sites in the structure's order.", "Spin–orbit coupling is left out, which can move the gradients at and beside Tl. In our tests it moved some heavy elements' by next to nothing, and Bi's in Bi₂Se₃ by over half.", "We haven't compared a gradient at Tl with measurement, so the known error doesn't cover it.", "The remaining notes are on the crystal's structure and ground state.", "Without spin–orbit coupling, the gap in r²SCAN+rVV10 of a halide of Tl or Pb is typically about 10% too narrow.", "With spin–orbit coupling a gap in r²SCAN+rVV10 is usually too narrow, so it needn't be nearer the real one than the gap without."], "caution": "Some of these results are doubtful; see the notes after them.", "values": {"sites": {"Rb": {"Vzz_1e21_V_per_m2": 0.85, "asymmetry": 0.94, "isotope": "87Rb", "quadrupole_coupling_size_MHz": 2.73, "highest_NQR_line_MHz": 1.55}, "Tl": {"Vzz_1e21_V_per_m2": 0.56, "asymmetry": 0.97}, "Br1": {"Vzz_1e21_V_per_m2": -5.83, "asymmetry": 0.05, "Vzz_axis": "along b (towards a neighbouring Rb)", "isotope": "79Br", "quadrupole_coupling_size_MHz": 43.5, "highest_NQR_line_MHz": 21.8}, "Br2": {"Vzz_1e21_V_per_m2": 2.93, "asymmetry": 0.1, "Vzz_axis": "along b (towards a neighbouring Tl)", "isotope": "79Br", "quadrupole_coupling_size_MHz": 21.9, "highest_NQR_line_MHz": 11.0}}}, "structure": {"cell": {"a": 4.723, "b": 6.674, "c": 14.18}, "sites": [["Rb", "2a", 0, 0, 0], ["Tl", "4i", 0, 0, 0.3341], ["Br", "2d", 0.5, 0, 0.5], ["Br", "4j", 0.5, 0, 0.1713]], "relaxed_in": "r²SCAN+rVV10", "starting_structure": "a calculated one from the Alexandria database"}, "ground_state": {"method": "r²SCAN+rVV10", "program": "dft", "energy_above_hull_meV_per_atom": 25, "magnetic_order": "none"}, "notes_on_the_results": {"notes": ["By Löwdin's projections, Br1's p orbital along the axis of Vzz holds 1.91 electrons, and the two across it 1.80 each on average; Br2's p orbital along the axis of Vzz holds 1.80 electrons, and the two across it 1.85 each on average. These counts move charge from anions to cations, so they compare only between sites with like neighbours, and to about 0.03 electron. In our tests an imbalance of under 0.2 electron followed the gradient poorly.", "Where the asymmetry is near 1, Vzz's sign and axis say little."]}, "run_times": {"this_property": ["r²SCAN+rVV10 single point with electric field gradients (6 atoms, 200 k-points): 25 s on 4 vCPUs (Intel Xeon).", "r²SCAN+rVV10 single point (6 atoms, 200 k-points): 27 s on 4 vCPUs (Intel Xeon).", "Together these used 3.5 vCPU-minutes."]}}